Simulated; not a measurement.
{"formula": "OsO4", "space_group": "C2/c", "property": "relaxed structure and ground state", "method": {"name": "LDA", "program": "dft", "in_general": "The crystal is relaxed with density functional theory in a plane-wave PAW code, using LDA, the local density approximation, with spin. DFT starts from a learned potential's guess (PET-MAD or PET-OMat) where that lies near the starting structure, and from the starting structure too where the guess goes far. A few collinear magnetic orders are tried wherever a moment survives, and the relaxation keeps the starting symmetry unless such an order lowers it. All this is at 0 K, for perfectly ordered crystals, without zero-point energy, spin–orbit coupling, a Hubbard U or long-range dispersion forces.", "caveats": ["Its PAW files were made for PBE, and in tests two programs' LDA formation energies typically differed by 0.01 eV per atom, and by 0.02 in oxides.", "An early structure has it in C2. This is the later one, in C2/c."]}, "structure": {"cell": {"a": 8.983, "b": 4.267, "c": 8.145, "beta": 116.47}, "sites": [["Os", "4e", 0, 0.2464, 0.25], ["O", "8f", 0.1208, 0.0161, 0.4302], ["O", "8f", 0.1222, 0.4765, 0.1905]], "relaxed_in": "LDA", "starting_structure": "a calculated one from the Materials Project", "before_relaxation": {"space_group": "C2/c", "cell": {"a": 9.322, "b": 4.436, "c": 8.466, "beta": 116.43}, "sites": [["Os", "4e", 0, 0.2467, 0.25], ["O", "8f", 0.1172, 0.0232, 0.4252], ["O", "8f", 0.1192, 0.47, 0.1927]]}}, "values": {"volume_Å3_per_atom": 13.97, "density_g_per_cm3": 6.04, "formation_energy_eV_per_atom": -1.136, "band_gap_eV": 3.23, "least_direct_gap_eV": 3.32, "magnetic_order": "none"}, "notes_on_the_results": {"notes": ["Relaxed OsO₄: space group C2/c, 10 atoms in the primitive cell, 13.97 Å³ per atom, 6.04 g/cm³", "Neighbours: Os has 4 O at 1.70 Å [OsO₄ tetrahedron]. O1 has 1 Os at 1.70 Å. O2 has 1 Os at 1.70 Å.", "The strongest bonds, judged by their lengths, form separate OsO₄ groups, and the shortest contact between those is O–O at 2.87 Å.", "Formation energy: −1.136 eV per atom, from hcp Os (space group P6_3/mmc) and O₂ molecules.", "Magnetism: no moments survive from a start with parallel spins.", "Band gap (LDA): 3.23 eV, indirect, from a point near k = (0.44, 0, 0.14) to the zone-boundary point k = (1, 0, 0). The least direct gap is 3.32 eV, at a point near k = (0.71, 0, 0.04). Here k is in the reciprocal axes of the conventional cell."]}, "run_times": {"this_calculation": ["LDA single point (10 atoms, 64 k-points, spin-polarised): 6 s on 4 vCPUs (Intel Xeon).", "LDA relaxation (10 atoms, 64 k-points, 9 steps): 9 s on 4 vCPUs (Intel Xeon).", "LDA relaxation (10 atoms, 288 k-points, 2 steps): 9 s on 16 vCPUs (AMD EPYC).", "LDA single point with band energies, 2 runs (10 atoms, 72 k-points): 6 s (bands at 39 k-points) and 8 s (bands at 131 k-points) on 4 vCPUs (Intel Xeon).", "Together these used 4.3 vCPU-minutes."]}}